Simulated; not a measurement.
{"defect": "a vacancy of O", "place": "4.0 Å into the amorphous Al₂O₃ from interface 1, the upper As-terminated (001) face of GaAs under Al₂O₃", "stack": "Al₂O₃ on As-terminated GaAs(001)", "series": ["the O vacancy in a stack of Al₂O₃ on As-terminated GaAs(001), by its depth at interface 1, the upper As-terminated (001) face of GaAs under Al₂O₃"], "model": "The clean cell has 242 atoms and is 11.3 × 11.3 Å in the plane. It repeats 19 Å of GaAs and 12 Å of amorphous Al₂O₃, with no vacuum. The cell is a periodic stack of 19 Å of GaAs(001), at its own r²SCAN lattice in the plane, and 12 Å of amorphous Al₂O₃, of about 3.1 g/cm³. The channel's two faces have 12 As–Al and 4 As–H bonds, and 4 As–As between their own atoms. The film has just enough oxygen to close every shell. The learned potentials NEP89 and PET-MAD melted the film and cooled it over about 110 ps, with restraints that kept the faces' chosen bonds, the layers and a small dipole, and kept it from crystallising. It was chosen from several such quenches for a clean gap and a weak field in the channel, in r²SCAN. r²SCAN made and undid 24 defects in it, to let it settle, and relaxed its atoms and its period. A real interface has many local structures, and this is only one model. Its faces' As was allowed to bond to the film's metal but not to O, which sets a large dipole. Eight As atoms there are threefold. In HSE06 the film's bands, and probably its defects' levels with them, lie 1.0 eV lower against the channel than on a cation-terminated (001) face, and the barrier for electrons is 0.4 eV in place of 1.4. Measured barriers are nearer the latter.", "method": "Plane-wave PAW DFT in our DFT code, with waves that fade out about a cutoff of 510 eV and end at 561, the one k-point (¼, ¼, ¼) and 0.01 eV of Gaussian smearing. The meta-GGA r²SCAN and the screened hybrid HSE06 each relaxed all the atoms, at a fixed lattice. The learned potential PET-MAD, which knows no charge, relaxed 50 starts near this site and proposed 20 forms. Rough neutral single points, and then the relaxed states' orbitals, suggested which charges could be stable with the Fermi level between about -1.6 and 1.5 eV on HSE06's scale below. No charge past ±4 was tried, nor past ±2 in a cell that differs from the clean one only by an O atom or an added H. r²SCAN relaxed the likeliest forms, and some that were built by rule, with the charge +2, +1 or 0. In each charge that it held, it also relaxed any new form among the lowest two that another learned potential found from those forms and 32 or more distortions. That search had two rounds, whose starts and forms are counted together, repeats included. The second had more and other distortions, and handed up to twice as many forms to r²SCAN. In the end, in the model of the images, one Gaussian and its dipole were replaced, unless that gave a lower energy, by three Gaussian charges of either sign, at the defect's centre and 4 Å above and below it, which add up to its own and are fitted to the far atoms' potential. The forms were then ranked again. HSE06 relaxed the lowest of them and further starts, with the charge +2, +1 or 0. Each charge's lowest state was then solved again, in every functional, with a free spin and a search for lower electronic states. A charge counts only if it stays at the defect. Its periodic images are removed by this study's own solution of Komsa and Pasquarello's model, with a Gaussian charge and a fitted dipole between layers of calculated permittivity, lined up at the far atoms. As a check, HSE06 relaxed each state again in a cell of twice the area, without that search. A layer's band edges are calculated apart, in the same functional on a k-mesh, and lined up by the potential at its inner atoms. They are the bulk material's, and lack a thin layer's confinement, though a monolayer's are those of the lone sheet. A crystal's have r²SCAN's shift from spin–orbit coupling, which nothing else has, and a glass's lie in the tails of its bands. No energy has vibrations or temperature.", "known_errors": "Against 10 measured levels of dangling bonds at Si and SiC under SiO₂, HSE06 was 0.58 eV off on average (28% of the gap). That failed our check, as it did no better between like cases than predicting no change. On Si its +1/0 levels were on average 0.31 eV too low (28%), and its 0/−1 levels 0.13 eV too high (12%). On SiC those of a C adatom over a second-layer C, which may not be the measured centre, were 2.01 eV too high (62%). Against 46 measured levels of main-group defects in bulk crystals, placed in the middle of such stacks' channels, HSE06 gave a value for 43, and was 0.13 eV off on average (7% of the gap). That missed our marks, but beat predicting no change between like cases. Against 24 measured levels of transition metals placed likewise, HSE06 was 0.18 eV off on average (13% of the gap). That passed our check. Against 9 measured levels in insulators, which are less surely assigned, HSE06 gave a value for 7, and was 0.54 eV off on average (8% of the insulator's calculated gap), mostly too low. That missed our marks, but beat predicting no change between like cases. Against 36 measured valence offsets at insulators, HSE06 was 0.73 eV off on average (36% of their size), mostly too low. That missed our marks, but beat predicting no change between like cases. HSE06's isotropic hyperfine couplings were a median of 22% from 9 measured ones. That missed our marks, but beat predicting no change between like cases. This stack's HSE06 barrier for holes from GaAs into amorphous Al₂O₃, as a mean over its interfaces, is 1.01 eV (36%) over the median of 3 laboratories' measurements, which span 0.7 eV. This stack's HSE06 barrier for electrons from the valence edge of GaAs into amorphous Al₂O₃, as a mean over its interfaces, is 1.87 eV (54%) under the median of 2 laboratories' measurements. A 4×4 k-mesh moved r²SCAN's formation energies of seven defects by up to 0.03 eV (about 1%) in a stack on Si that is 12 Å wide, and a Si vacancy's by 0.18 eV (about 5%) in one of 11 Å. The search for forms had one round unless the method says two, and it can miss a lower one, above all in a glass. After one round, a harder search put some charge over 0.1 eV lower in r²SCAN in 18 of 70 random defects, by 0.55 eV on average (19% of those formation energies) and up to 1.3. After two, a third round did so in 8 of 50 others, by 0.47 eV on average (23% of those formation energies) and up to 1.0. A state with fewer than two unpaired electrons had our DFT code's light search for lower electronic states, and its standard one lowered none of 180 such states. In 139 defects, VASP's r²SCAN levels on the same structures differed by 0.02 eV on average (0.8% of the first layer's HSE06 gap).", "notes": ["A cell of twice the area moves HSE06's energy of charge +2 by +0.43 eV, +1 by +0.20 eV and 0 by +0.21 eV, so the values aren't converged to better than that.", "No vacancy was annealed. An ionic glass can close up around an ionised one, so charge +2 may reach lower forms, which would raise its levels. In two bulk cells of amorphous IGZO, anneals gained 0.5 to 0.9 eV, though much of that may have been the glass's own ageing.", "The defect may have further levels in its own layer's wider gap, since a charge whose orbital lies in the bands of GaAs can't be kept on it here.", "At a level outside the gap of GaAs, one of the two charges would in time give its carrier to those bands. It stays at the defect here, since this thin cell's gap is wider or its own atoms hold it."], "conventions": "Edges, levels and orbitals count from each functional's own valence edge of GaAs, where that layer comes nearest to the defect. A formation energy has the Fermi level there, and exchanges atoms with O₂ molecules. Atoms keep their numbers in the clean stack. The near atoms' places count from the defect's centre, with z across the layers. Each is at its periodic image nearest that, so a bond may cross the cell's edge. An IAO charge is an atom's charge in our DFT code's intrinsic atomic orbitals. A distortion includes any shift of whole layers against each other, which so small a cell can exaggerate.", "the_site_in_the_clean_stack_in_HSE06": {"atoms": [{"atom": "O136", "bonds_angstrom": ["Al 1.794", "Al 1.804", "Al 1.895"], "bond_angles_degrees": [90.4, 122.9, 133.4], "iao_charge": -0.9}], "distances_between_its_neighbours_angstrom": [2.55, 3.25, 3.39]}, "band_edges_eV": {"HSE06": {"GaAs": {"valence": 0.0, "conduction": 1.25}, "amorphous Al₂O₃": {"valence": -3.92, "conduction": 1.52}}, "HISS": {"GaAs": {"valence": 0.0, "conduction": 1.62}, "amorphous Al₂O₃": {"valence": -4.52, "conduction": 1.99}}, "TASK": {"GaAs": {"valence": 0.0, "conduction": 1.56}, "amorphous Al₂O₃": {"valence": -3.65, "conduction": 2.47}}, "r²SCAN": {"GaAs": {"valence": 0.0, "conduction": 0.85}, "amorphous Al₂O₃": {"valence": -3.29, "conduction": 1.09}}, "G₀W₀ from HSE06, in the bulk crystal, on HSE06's scale, with no like correction to the defect's levels": {"known_error": "G₀W₀'s edges aren't shown to be better than the hybrids'. It has no vertex terms or vibrations, its gap of Si is 1.41 eV, or 26% over the 1.12 measured at room temperature, and a start from r²SCAN made seven crystals' gaps 6 to 15% narrower.", "GaAs": {"valence": -0.58, "conduction": 0.91}}}, "lowest held charges as the Fermi level rises through the gap of GaAs": {"HSE06": ["0"], "HISS": ["+2", "0"], "TASK": ["0"], "r²SCAN": ["0"]}, "charge_transition_levels": [{"charges": "+2/+1", "eV": {"HSE06": 0.34, "HISS": 0.49, "TASK": 0.18, "r²SCAN": 0.04}, "against GaAs": {"in the gap": ["HSE06", "HISS", "TASK", "r²SCAN"]}, "in_HSE06": {"both_charges_can_be_the_lowest": false, "mass_weighted_distortion_angstrom_root_u": 9.9, "note": "The two charges differ in their bonds, so the distortion and any relaxation energy include that rebonding, which may have a barrier.", "from the edges of GaAs, eV": {"over_valence": 0.34, "under_conduction": 0.91}, "from the edges of amorphous Al₂O₃, eV": {"over_valence": 4.26, "under_conduction": 1.17}, "eV in a cell of twice the area": 0.11}}, {"charges": "+2/0", "eV": {"HSE06": -0.04, "HISS": 0.06, "TASK": -0.13, "r²SCAN": -0.25}, "against GaAs": {"under the valence edge": ["HSE06", "TASK", "r²SCAN"], "in the gap": ["HISS"]}, "in_HSE06": {"both_charges_can_be_the_lowest": true, "mass_weighted_distortion_angstrom_root_u": 10.9, "note": "The two charges differ in their bonds, so the distortion and any relaxation energy include that rebonding, which may have a barrier.", "from the edges of GaAs, eV": {"over_valence": -0.04, "under_conduction": 1.29}, "from the edges of amorphous Al₂O₃, eV": {"over_valence": 3.88, "under_conduction": 1.56}, "eV in a cell of twice the area": -0.15}}, {"charges": "+1/0", "eV": {"HSE06": -0.42, "HISS": -0.37, "TASK": -0.43, "r²SCAN": -0.53}, "against GaAs": {"under the valence edge": ["HSE06", "HISS", "TASK", "r²SCAN"]}, "in_HSE06": {"both_charges_can_be_the_lowest": false, "note": "The two charges differ in their bonds, so the distortion and any relaxation energy include that rebonding, which may have a barrier.", "from the edges of GaAs, eV": {"over_valence": -0.42, "under_conduction": 1.67}, "from the edges of amorphous Al₂O₃, eV": {"over_valence": 3.5, "under_conduction": 1.94}, "eV in a cell of twice the area": -0.41}}], "U = E(q+1) + E(q−1) − 2E(q), in eV, by q": {"+1": {"HSE06": -0.77, "HISS": -0.86, "TASK": -0.61, "r²SCAN": -0.57}}, "charge_states": [{"charge": "+2", "formation_energy_eV": {"HSE06": 5.04, "HISS": 5.1, "r²SCAN": 5.83}, "in_HSE06": {"net_spin_moment_mu_B": 0, "atoms": [{"atom": "Al110", "bonds_angstrom": {"O121": 1.693, "O122": 1.763, "O229": 1.775, "O177": 1.884}, "bond_angles_degrees": [88.1, 88.2, 110.5, 119.7, 121.9, 122.9], "iao_charge": 1.37, "iao_charge_in_the_clean_stack": 1.37}, {"atom": "Al114", "bonds_angstrom": {"O228": 1.674, "O201": 1.778, "O229": 1.778, "O131": 1.84}, "bond_angles_degrees": [102.7, 103.1, 106.3, 112.7, 115.3, 116.1], "iao_charge": 1.37, "iao_charge_in_the_clean_stack": 1.35}, {"atom": "Al127", "bonds_angstrom": {"O193": 1.753, "O176": 1.813, "O183": 1.921, "As97": 2.449}, "bond_angles_degrees": [82.5, 101.7, 103.0, 106.9, 129.6, 135.9], "iao_charge": 1.12, "iao_charge_in_the_clean_stack": 1.21}, {"atom": "O121", "bonds_angstrom": {"Al110": 1.693, "Al178": 1.718}, "bond_angles_degrees": [135.9], "iao_charge": -0.94, "iao_charge_in_the_clean_stack": -0.89}, {"atom": "Al135", "bonds_angstrom": {"O212": 1.78, "O176": 1.823, "O139": 1.84, "O183": 1.845}, "bond_angles_degrees": [83.5, 84.4, 94.4, 97.7, 177.6, 178.8], "iao_charge": 1.42, "iao_charge_in_the_clean_stack": 1.35}, {"atom": "O155", "bonds_angstrom": {"Al242": 1.776, "Al206": 1.841, "Al119": 1.882}, "bond_angles_degrees": [93.7, 98.3, 161.4], "iao_charge": -0.91, "iao_charge_in_the_clean_stack": -0.89}, {"atom": "O131", "bonds_angstrom": {"Al171": 1.783, "Al123": 1.796, "Al114": 1.84}, "bond_angles_degrees": [108.2, 120.4, 127.3], "iao_charge": -0.9, "iao_charge_in_the_clean_stack": -0.89}, {"atom": "Al190", "bonds_angstrom": {"O199": 1.723, "O156": 1.753, "O172": 1.769, "O201": 1.771}, "bond_angles_degrees": [90.9, 108.8, 110.0, 110.1, 116.9, 119.5], "iao_charge": 1.36, "iao_charge_in_the_clean_stack": 1.35}], "distances_across_the_defect_angstrom": {"Al110–Al114": 3.34, "Al114–Al127": 5.19, "Al110–Al127": 5.53}, "new_bonds_angstrom": {"As97–Al127": 2.45, "Al110–O177": 1.88, "Al114–O131": 1.84, "Al119–O155": 1.88, "O125–Al217": 2.16, "O158–Al231": 2.11, "Al216–O225": 1.93}, "broken_bonds_angstrom": {"O121–Al135": 3.35, "Al127–O155": 3.15, "O131–Al190": 3.16, "O132–Al174": 2.8, "O148–Al163": 2.39, "Al182–O239": 2.73, "O193–Al195": 3.01}, "largest_move_of_a_host_atom_angstrom": {"within 5 Å": 1.28, "beyond": 0.56}, "included_correction_for_periodic_images_eV": 0.42, "near_atoms_angstrom": {"O183": [0.83, 1.15, -2.0], "O229": [1.07, 0.4, 2.43], "Al114": [2.42, -0.11, 1.4], "O239": [-2.85, -0.39, -0.16], "O228": [2.29, -1.63, 0.71], "Al127": [-0.56, 0.12, -2.84], "O201": [2.65, 1.17, 0.2], "O176": [-1.62, 1.33, -2.01], "O161": [-0.8, -2.8, -0.12], "Al110": [-0.25, 1.59, 2.47], "Al195": [-2.34, -1.97, 0.29], "Al135": [-0.32, 2.56, -1.71], "O193": [-1.39, -1.38, -2.51], "Al134": [2.57, 1.1, -1.59], "O166": [-2.06, -1.61, 2.01], "O122": [-1.94, 1.11, 2.59], "O121": [-0.1, 3.03, 1.6], "O155": [1.13, -2.44, -2.14], "Al160": [-3.16, 0.99, -1.1], "Al206": [-0.62, -2.97, -1.92], "O139": [0.95, 3.86, -1.43], "Al242": [2.6, -1.74, -2.84], "O212": [-1.46, 3.9, -1.43], "Al190": [3.56, 2.57, 0.79], "O177": [-0.17, 1.52, 4.36], "O131": [4.06, -0.19, 2.24], "Al119": [1.96, -4.08, -1.72], "O199": [3.3, 2.77, 2.48], "Al178": [-0.42, 4.69, 1.9], "O172": [2.96, 4.2, 0.48], "As97": [0.16, 0.03, -5.18], "Al171": [3.78, -0.52, 3.97], "O156": [5.22, 2.43, 0.25], "Al123": [5.65, -0.55, 1.48]}}, "change of HSE06's formation energy in a cell of twice the area, eV": 0.43, "higher_forms_without_the_electronic_search": {"HSE06": [{"eV_higher": 0.04, "net_spin_moment_mu_B": 0, "new_bonds_angstrom": {"As97–Al127": 2.52, "Al110–O177": 1.92, "Al114–O131": 1.82, "Al119–O155": 1.89, "O125–Al217": 2.28, "O158–Al231": 2.13, "Al216–O225": 1.93}, "broken_bonds_angstrom": {"Al127–O155": 3.2, "O131–Al190": 3.14, "O132–Al174": 2.79, "O193–Al195": 2.93}}], "r²SCAN": [{"eV_higher": 0.13, "net_spin_moment_mu_B": 0, "new_bonds_angstrom": {"As97–Al127": 2.53, "Al110–O177": 1.9, "Al114–O131": 1.83, "O125–Al217": 2.27, "O158–Al231": 2.14, "Al216–O225": 1.94}, "broken_bonds_angstrom": {"O121–Al135": 3.24, "O131–Al190": 3.1, "O132–Al174": 2.79, "O193–Al195": 2.79}}, {"eV_higher": 0.16, "net_spin_moment_mu_B": 0, "new_bonds_angstrom": {"As97–Al127": 2.58, "Al110–O177": 1.94, "Al114–O131": 1.82, "O158–Al231": 2.14, "Al216–O225": 1.94}, "broken_bonds_angstrom": {"O131–Al190": 3.1, "O132–Al174": 2.81, "O193–Al195": 2.75}}, {"eV_higher": 0.65, "net_spin_moment_mu_B": 0, "new_bonds_angstrom": {"As97–Al127": 2.57, "Al110–O194": 2.02, "Al114–O131": 1.83, "Al159–O166": 2.07, "Al216–O225": 1.9}, "broken_bonds_angstrom": {"O131–Al190": 2.96, "Al180–O194": 3.92, "O193–Al195": 2.86, "Al214–O225": 2.76, "O215–Al223": 2.93}}, {"eV_higher": 0.68, "net_spin_moment_mu_B": 0, "new_bonds_angstrom": {"As97–Al127": 2.46, "Al110–O176": 1.88, "Al114–O131": 1.83, "Al159–O166": 2.15}, "broken_bonds_angstrom": {"Al127–O176": 2.81, "O131–Al190": 2.92, "O132–Al174": 2.76, "O193–Al195": 2.97}}]}}, {"charge": "+1", "formation_energy_eV": {"HSE06": 5.39, "HISS": 5.59, "r²SCAN": 5.87}, "in_HSE06": {"net_spin_moment_mu_B": 1, "atoms": [{"atom": "Al110", "bonds_angstrom": {"O122": 1.768, "O121": 1.806, "O229": 1.818}, "bond_angles_degrees": [106.7, 111.5, 119.2], "iao_charge": 1.04, "iao_charge_in_the_clean_stack": 1.37}, {"atom": "Al114", "bonds_angstrom": {"O228": 1.67, "O201": 1.773, "O229": 1.79, "O131": 1.833}, "bond_angles_degrees": [100.6, 101.2, 104.5, 115.7, 116.1, 118.0], "iao_charge": 1.36, "iao_charge_in_the_clean_stack": 1.35}, {"atom": "Al127", "bonds_angstrom": {"O176": 1.786, "O193": 1.787, "O183": 1.87, "As97": 2.493}, "bond_angles_degrees": [85.6, 100.9, 101.5, 104.7, 132.8, 136.7], "iao_charge": 1.13, "iao_charge_in_the_clean_stack": 1.21}, {"atom": "O155", "bonds_angstrom": {"Al242": 1.768, "Al206": 1.836, "Al119": 1.891}, "bond_angles_degrees": [93.5, 98.7, 160.0], "iao_charge": -0.91, "iao_charge_in_the_clean_stack": -0.89}, {"atom": "O131", "bonds_angstrom": {"Al171": 1.784, "Al123": 1.786, "Al114": 1.833}, "bond_angles_degrees": [107.9, 118.9, 126.9], "iao_charge": -0.9, "iao_charge_in_the_clean_stack": -0.89}, {"atom": "Al190", "bonds_angstrom": {"O199": 1.731, "O156": 1.753, "O201": 1.76, "O172": 1.773}, "bond_angles_degrees": [91.0, 106.0, 107.2, 111.5, 119.4, 122.1], "iao_charge": 1.36, "iao_charge_in_the_clean_stack": 1.35}, {"atom": "O132", "bonds_angstrom": {"Al141": 1.693, "Al231": 1.757}, "bond_angles_degrees": [134.1], "iao_charge": -0.94, "iao_charge_in_the_clean_stack": -0.92}, {"atom": "Al174", "bonds_angstrom": {"O147": 1.757, "O175": 1.764, "O205": 1.784, "O203": 1.849}, "bond_angles_degrees": [98.3, 100.6, 104.6, 106.0, 120.7, 124.6], "iao_charge": 1.37, "iao_charge_in_the_clean_stack": 1.34}], "distances_across_the_defect_angstrom": {"Al110–Al114": 3.18, "Al110–Al127": 4.26, "Al114–Al127": 5.08}, "new_bonds_angstrom": {"As97–Al127": 2.49, "Al114–O131": 1.83, "Al119–O155": 1.89}, "broken_bonds_angstrom": {"Al127–O155": 3.2, "O131–Al190": 3.05, "O132–Al174": 2.6, "Al182–O239": 2.57, "O193–Al195": 2.99}, "largest_move_of_a_host_atom_angstrom": {"within 5 Å": 1.04, "beyond": 0.33}, "hirshfeld_spins": {"Al110": 0.46, "Al135": 0.09, "O121": 0.07}, "hyperfine_couplings_MHz": [{"atom": "Al110", "isotope": "Al-27", "isotropic": 908.4, "principal_values": [872.2, 872.4, 980.6]}, {"atom": "O121", "isotope": "O-17", "isotropic": -137.0, "principal_values": [-153.8, -129.1, -128.0]}, {"atom": "O229", "isotope": "O-17", "isotropic": -70.3, "principal_values": [-82.6, -64.3, -63.9]}, {"atom": "Al135", "isotope": "Al-27", "isotropic": 42.2, "principal_values": [38.2, 38.4, 50.0]}], "localised_orbitals": [{"eV": -0.91, "spin": "up", "filling": 1.0, "share_on_the_near_atoms": 0.42, "largest_shares": {"Al110": 0.22, "As6": 0.1, "O121": 0.04}}], "included_correction_for_periodic_images_eV": 0.1, "near_atoms_angstrom": {"Al110": [-0.4, 1.17, 1.44], "O183": [0.84, 1.19, -1.89], "O229": [1.04, 0.41, 2.24], "Al135": [-0.32, 2.53, -1.1], "Al127": [-0.55, 0.25, -2.72], "O176": [-1.64, 1.36, -1.84], "Al114": [2.48, -0.15, 1.34], "O161": [-0.79, -2.79, -0.14], "O201": [2.71, 1.18, 0.19], "O239": [-2.94, -0.39, -0.05], "O228": [2.38, -1.68, 0.67], "O121": [-0.29, 2.88, 0.85], "Al195": [-2.33, -1.97, 0.28], "O193": [-1.39, -1.31, -2.47], "Al134": [2.59, 1.14, -1.58], "O122": [-1.84, 1.09, 2.47], "O166": [-2.01, -1.63, 2.0], "O155": [1.14, -2.4, -2.12], "Al160": [-3.18, 1.0, -1.03], "Al206": [-0.61, -2.91, -1.94], "Al231": [1.0, -0.09, 3.99], "Al141": [-1.03, -2.41, 3.19], "O203": [0.28, -3.36, 2.39], "Al242": [2.61, -1.7, -2.82], "O132": [-0.1, -1.45, 4.23], "Al190": [3.57, 2.55, 0.88], "O131": [4.1, -0.14, 2.21], "O175": [2.35, -1.48, 3.81], "Al119": [1.97, -4.05, -1.74], "O199": [3.2, 2.76, 2.56], "Al174": [1.76, -3.11, 3.47], "As97": [0.14, 0.08, -5.11], "O172": [3.01, 4.2, 0.52], "Al171": [3.8, -0.48, 3.93], "O205": [3.14, -3.79, 2.58], "O156": [5.22, 2.43, 0.3], "Al123": [-5.65, -0.55, 1.51], "O147": [1.39, -4.31, 4.7]}}, "change of HSE06's formation energy in a cell of twice the area, eV": 0.2, "higher_forms_without_the_electronic_search": {"r²SCAN": [{"eV_higher": 0.03, "net_spin_moment_mu_B": 1, "new_bonds_angstrom": {"As97–Al127": 2.45, "Al114–O131": 1.84, "Al119–O155": 1.88, "O125–Al217": 2.21}, "broken_bonds_angstrom": {"O121–Al135": 3.02, "Al127–O155": 3.22, "O131–Al190": 3.04, "O132–Al174": 2.75, "Al182–O239": 2.62, "O193–Al195": 3.02}}, {"eV_higher": 0.18, "net_spin_moment_mu_B": 1, "new_bonds_angstrom": {"As97–Al127": 2.58, "Al114–O131": 1.83}, "broken_bonds_angstrom": {"O131–Al190": 2.98, "O193–Al195": 2.73}}]}}, {"charge": "0", "formation_energy_eV": {"HSE06": 4.96, "HISS": 5.21, "r²SCAN": 5.34}, "in_HSE06": {"net_spin_moment_mu_B": 0, "atoms": [{"atom": "Al110", "bonds_angstrom": {"O121": 1.726, "O122": 1.831, "O229": 1.905, "Al135": 2.604}, "bond_angles_degrees": [97.3, 102.3, 102.6, 106.4, 120.7, 123.6], "iao_charge": 0.88, "iao_charge_in_the_clean_stack": 1.37}, {"atom": "Al114", "bonds_angstrom": {"O228": 1.674, "O229": 1.775, "O201": 1.776, "O131": 1.851}, "bond_angles_degrees": [98.6, 101.5, 103.9, 113.2, 118.7, 119.3], "iao_charge": 1.35, "iao_charge_in_the_clean_stack": 1.35}, {"atom": "Al127", "bonds_angstrom": {"O176": 1.777, "O193": 1.78, "O183": 1.844, "As97": 2.46}, "bond_angles_degrees": [90.4, 100.4, 102.2, 105.1, 129.5, 133.2], "iao_charge": 1.14, "iao_charge_in_the_clean_stack": 1.21}, {"atom": "O121", "bonds_angstrom": {"Al178": 1.679, "Al110": 1.726}, "bond_angles_degrees": [142.0], "iao_charge": -0.95, "iao_charge_in_the_clean_stack": -0.89}, {"atom": "Al135", "bonds_angstrom": {"O212": 1.888, "O176": 1.925, "O183": 1.991, "O139": 2.025, "Al110": 2.604}, "iao_charge": 0.95, "iao_charge_in_the_clean_stack": 1.35}, {"atom": "O155", "bonds_angstrom": {"Al242": 1.772, "Al206": 1.831, "Al119": 1.871}, "bond_angles_degrees": [95.1, 99.0, 162.5], "iao_charge": -0.91, "iao_charge_in_the_clean_stack": -0.89}, {"atom": "O131", "bonds_angstrom": {"Al171": 1.78, "Al123": 1.787, "Al114": 1.851}, "bond_angles_degrees": [107.0, 118.3, 128.1], "iao_charge": -0.9, "iao_charge_in_the_clean_stack": -0.89}, {"atom": "Al190", "bonds_angstrom": {"O199": 1.725, "O156": 1.76, "O201": 1.767, "O172": 1.771}, "bond_angles_degrees": [90.6, 105.0, 106.3, 115.2, 118.8, 120.9], "iao_charge": 1.36, "iao_charge_in_the_clean_stack": 1.35}], "distances_across_the_defect_angstrom": {"Al110–Al114": 3.25, "Al110–Al127": 4.49, "Al114–Al127": 5.11}, "new_bonds_angstrom": {"As97–Al127": 2.46, "Al110–Al135": 2.6, "Al114–O131": 1.85, "Al119–O155": 1.87, "O125–Al217": 2.24}, "broken_bonds_angstrom": {"O121–Al135": 3.42, "Al127–O155": 3.23, "O131–Al190": 3.0, "O132–Al174": 2.61, "Al182–O239": 2.51, "O193–Al195": 3.0}, "largest_move_of_a_host_atom_angstrom": {"within 5 Å": 1.62, "beyond": 0.65}, "included_correction_for_periodic_images_eV": 0.0, "near_atoms_angstrom": {"Al110": [-0.29, 1.57, 1.41], "O183": [0.87, 0.96, -2.03], "O229": [1.0, 0.4, 2.16], "Al135": [-0.34, 2.24, -1.11], "Al114": [2.45, -0.17, 1.3], "Al127": [-0.56, 0.1, -2.82], "O176": [-1.69, 1.21, -2.01], "O239": [-2.92, -0.47, -0.08], "O201": [2.73, 1.16, 0.16], "O228": [2.41, -1.68, 0.57], "O161": [-0.78, -2.9, -0.14], "O122": [-1.83, 1.07, 2.27], "Al195": [-2.31, -2.06, 0.26], "O193": [-1.36, -1.46, -2.52], "Al134": [2.59, 1.06, -1.62], "O166": [-2.02, -1.69, 1.98], "Al160": [-3.17, 0.91, -1.06], "O155": [1.13, -2.57, -2.18], "Al206": [-0.61, -3.07, -1.94], "O121": [-0.08, 3.1, 2.2], "O139": [1.01, 3.74, -1.32], "Al242": [2.6, -1.8, -2.81], "O212": [-1.43, 3.76, -1.34], "Al190": [3.57, 2.53, 0.89], "O131": [4.09, -0.14, 2.16], "Al119": [1.97, -4.18, -1.73], "O199": [3.26, 2.77, 2.56], "Al178": [-0.4, 4.73, 2.01], "O172": [3.02, 4.17, 0.52], "As97": [0.12, 0.02, -5.19], "Al171": [3.78, -0.45, 3.89], "O156": [5.22, 2.42, 0.28], "Al123": [-5.64, -0.57, 1.5]}}, "change of HSE06's formation energy in a cell of twice the area, eV": 0.21, "higher_forms_without_the_electronic_search": {"r²SCAN": [{"eV_higher": 0.52, "net_spin_moment_mu_B": 0, "new_bonds_angstrom": {"As97–Al127": 2.53, "Al110–Al135": 2.63, "Al114–O131": 1.85}, "broken_bonds_angstrom": {"O121–Al135": 3.48, "O131–Al190": 2.95, "O132–Al174": 2.62, "O193–Al195": 2.72}}, {"eV_higher": 0.74, "net_spin_moment_mu_B": 0, "new_bonds_angstrom": {"As97–Al127": 2.52, "Al110–Al178": 2.68, "Al114–O131": 1.87}, "broken_bonds_angstrom": {"O121–Al178": 3.31, "O131–Al190": 2.96, "O132–Al174": 2.62, "O193–Al195": 2.65}}, {"eV_higher": 1.01, "net_spin_moment_mu_B": 0, "new_bonds_angstrom": {"Al110–Al127": 2.74, "Al114–O131": 1.82}, "broken_bonds_angstrom": {"O131–Al190": 2.97, "Al180–O194": 2.89, "O215–Al223": 2.69}}, {"eV_higher": 1.42, "net_spin_moment_mu_B": 0, "new_bonds_angstrom": {"As97–Al127": 2.6}, "broken_bonds_angstrom": {"O172–Al190": 2.78, "Al182–O239": 2.43, "O193–Al195": 2.81}}]}}], "to_add_to_HSE06's_formation_energies_eV": {"with O from amorphous Al₂O₃ that is in equilibrium with the element Al": -5.0}, "agreement_of_the_functionals": {"formation_energies_of_one_sign": "3 of 3"}, "run_times": ["r²SCAN relaxation in our DFT code, 25 runs (241 to 242 atoms): 146 to 1,371 s each on 16 vCPUs (AMD EPYC, Intel Xeon).", "search of the defect's forms with the learned potential PET-MAD, 2 runs (241 atoms): 376 to 423 s each on 16 vCPUs (AMD EPYC).", "r²SCAN single point with a search for lower states in our DFT code, 4 runs (241 to 242 atoms): 100 to 212 s each on 32 vCPUs (AMD EPYC, Intel Xeon).", "r²SCAN rough single points on the proposed forms in our DFT code, 6 runs (241 atoms): 73 to 281 s each on 16 vCPUs (AMD EPYC, Intel Xeon).", "relaxations with a learned potential, and not DFT, 6 runs (241 atoms): 11 to 16 s each on one shared H100.", "HSE06 relaxation in our DFT code, 2 runs (242 to 484 atoms): 32 to 51 s each on one H200.", "HSE06 single point with a search for lower states in our DFT code (242 atoms): 48 s on one H200.", "HSE06 relaxation in our DFT code, 4 runs (241 atoms): 225 to 1,199 s each on 32 vCPUs (AMD EPYC, AMD EPYC 9755, Intel Xeon).", "HSE06 single point with a search for lower states in our DFT code, 3 runs (241 atoms): 1,005 to 2,229 s each on 32 vCPUs (AMD EPYC, Intel Xeon).", "HISS single point with a search for lower states in our DFT code, 3 runs (241 atoms): 954 to 2,399 s each on 32 vCPUs (AMD EPYC, Intel Xeon).", "HISS single point with a search for lower states in our DFT code (242 atoms): 74 s on one H200.", "TASK single point with a search for lower states in our DFT code, 4 runs (241 to 242 atoms): 99 to 305 s each on 32 vCPUs (AMD EPYC).", "HSE06 relaxation in our DFT code, 3 runs (483 atoms): 56 to 124 s each on one H100."]}